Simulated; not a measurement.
{"formula": "CuC10N2H6Br6", "space_group": "P-1", "property": "effective masses", "method": {"name": "r²SCAN+rVV10 without spin–orbit coupling or phonons, as the bare bands' conductivity masses, averaged over each edge's carriers at 300 K", "program": "The DFT code and BoltzTraP2 26.3.1"}, "notes": ["A carrier's mass is the harmonic mean over directions.", "The distance to the next band is the least at one k-point, among the states within 0.1 eV of the edge.", "A density-of-states mass is that of one band with both spins which would hold as many carriers.", "The moments are held in their order, which a real crystal may have lost at 300 K. Another order, even of nearly the same energy, can halve or double a heavy mass.", "Values are capped at 50 mₑ. A heavier mass is only rough, and the interpolation's noise can make it far too light.", "Coordinates of k are in the reciprocal axes of the conventional cell.", "The remaining notes are on the crystal's structure and ground state.", "r²SCAN binds monovalent Cu in halides too weakly against divalent Cu and the metal, by 0.3 to 0.5 eV for each Cu atom in our tests against measurement. So it makes the real CuCl, CuBr and CuI unstable, and halides with less Cu too stable.", "Without a U, the gap in r²SCAN+rVV10 of a compound with moments on an open d shell can be several times too narrow.", "r²SCAN+rVV10 can choose the wrong magnetic order, or give one to a crystal that really has none."], "caution": "Some of these results are doubtful; see the notes after them.", "values": {"electron_mass_mₑ": 23, "electron_masses_by_direction_mₑ": {"at 10° from c": 14, "at 7° from a": 19, "at 6° from the normal to the ac plane": "over 50"}, "electron_density_of_states_mass_mₑ": 7.1, "effective_density_of_conduction_states_at_300_K_per_cm3": 4.7e+20, "conduction_bottom_at": "zone-boundary point k = (0, 0, 0.5)", "distance_to_the_next_conduction_band_of_its_spin_eV": 1.49, "distance_to_the_conduction_bottom_of_the_other_spin_eV": 1.52, "hole_mass_mₑ": 25, "hole_masses_by_direction_mₑ": {"at 18° from [11−1]": 19, "at 16° from [101]": 25, "at 22° from the normal to the ac plane": 40}, "hole_density_of_states_mass_mₑ": 9.7, "effective_density_of_valence_states_at_300_K_per_cm3": 7.6e+20, "valence_top_at": "near k = (0.47, −0.33, 0.06)", "distance_to_the_next_valence_band_of_its_spin_eV": 0.5, "distance_to_the_valence_top_of_the_other_spin_eV": 0.52}, "structure": {"cell": {"a": 6.276, "b": 7.977, "c": 8.437, "alpha": 105.92, "beta": 94.64, "gamma": 103.35}, "sites": [["Cu", "1a", 0, 0, 0], ["C", "2i", 0.0617, 0.8048, 0.408], ["C", "2i", 0.0946, 0.89, 0.2861], ["C", "2i", 0.1469, 0.306, 0.5994], ["C", "2i", 0.2691, 0.2314, 0.8421], ["C", "2i", 0.3132, 0.3235, 0.7265], ["N", "2i", 0.0655, 0.1275, 0.8353], ["H", "2i", 0.1781, 0.3753, 0.5064], ["H", "2i", 0.1945, 0.8238, 0.5065], ["H", "2i", 0.3954, 0.2391, 0.9412], ["Br", "2i", 0.1307, 0.7502, 0.8339], ["Br", "2i", 0.3733, 0.0405, 0.2816], ["Br", "2i", 0.3977, 0.5298, 0.2536]], "relaxed_in": "r²SCAN+rVV10", "starting_structure": "a measured one from the Crystallography Open Database"}, "ground_state": {"method": "r²SCAN+rVV10", "program": "dft", "energy_above_hull_meV_per_atom": 269, "magnetic_order": "ferromagnetic", "kind_of_order_is_decided_in_this_method": false}, "notes_on_the_results": {"notes": ["Electrons, whose edge lies at the zone-boundary point k = (0, 0, 0.5): 14.5 mₑ at 10° from c, 18.9 at 7° from a and 89 at 6° from the normal to the ac plane, with a harmonic mean of 22.5. Their density-of-states mass, that of one band with both spins which would hold as many carriers as all their valleys do, is 7.09 mₑ. At the edge's own wavevector, the next band of its spin lies 1.69 eV higher. Among the states within 0.1 eV of the edge, that vertical distance falls to about 1.49 eV. The other spin's edge lies about 1.52 eV higher.", "HSE06 puts the valence top at zone-boundary point k = (0, 0.5, −0.5), so the holes' masses may differ from these.", "The gap of these bands, 1.23 eV, is well under HSE06's, 2.78, but HSE06 can overstate the gaps of such compounds, so either may be the nearer.", "The remaining notes are on the crystal's structure and ground state.", "The magnetic order is undecided, since the lowest states are too close to rank with confidence."], "on_the_method": {"known_error": "We have no test on magnets or on crystals of molecules or on bands as narrow as its electrons' and holes', whose masses depend strongly on the functional, and whose real carriers often hop as small polarons."}}, "run_times": {"this_property": ["r²SCAN+rVV10 single point with band energies, 5 runs (25 atoms, 120 k-points, spin-polarised): from 28 s (bands at 82 k-points) to 46 s (bands at 320 k-points) on 16 vCPUs (AMD EPYC), summing to 3.0 min.", "BoltzTraP2, band interpolation and Boltzmann transport (25 atoms, 2 bands, 160 irreducible k-points): 2 s on 4 vCPUs (Intel Xeon).", "Together these used 49 vCPU-minutes."]}}